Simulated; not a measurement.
{"material": "amorphous Ho₀.₆Dy₀.₄O₁.₅ on GaN", "family": "amorphous insulators on GaN and silicon carbide", "design": {"channel": "GaN", "host": "Ho", "guest": "Dy", "share": 0.4, "nitrogen": 0}, "what": "one cell of amorphous Ho₀.₆Dy₀.₄O₁.₅", "formula": "Dy16Ho24O60", "method": "Quenched from the melt with the learned potential PET-MAD, which also gave the vibrations, and relaxed with its cell in r²SCAN (our DFT code). The gap with vibrations is from one snapshot, so its difference from the gap at rest is noisy. A gap is at Γ. It passes over one filled level for every 20 anions, and up to as many empty ones that are spread over fewer than ten atoms. The optical permittivity is from r²SCAN in VASP.", "check_against_measurements": {"summary": "Barriers for holes were compared with 18 photoemission values from three groups, mostly of simple oxides on GaN. A change of insulator within one group's values was 0.63 eV off, against 1.03 eV for predicting no change, but among the metal oxides alone it was hardly better than predicting no change. Barriers for electrons failed the same check (1.6 eV off, no better than no change), and oxynitrides, the interface's own dipole and the other properties are unchecked.", "properties": {"barrier for holes": {"bar": "missed, with an error in a change of 0.63 eV, where 0.5 was allowed and predicting no change gives 1.03", "least_change_taken_as_resolved": "0.65 eV"}}, "failed": {"barrier for electrons": "an error in a change of 1.63 eV, against a bar of 0.50 and 1.60 for predicting no change"}}, "known_limit": "Against 12 measured cases on GaN and SiC, ten of this method's conduction edges were within about 0.8 eV, as often high as low. MgO's was about 3 eV too low, and that of an oxide of Al and Ti 1.5 eV too high. So a change in the barrier for electrons between insulators was no better than predicting none. Where our DFT code holds a lanthanide's 4f shell in the core, it uses pslibrary's PAW files with an added f projector. That projector was set by agreement with VASP, so a repeat in VASP isn't wholly independent.", "caveats": ["The learned potential treated Dy as Y. DFT has Dy with its 4f shell in the core, so the edges leave out any 4f levels.", "The learned potential treated Ho as Y. DFT has Ho with its 4f shell in the core, so the edges leave out any 4f levels.", "By our own rule, a cell is partly crystallised if its cations' strongest Bragg peak is over half a perfect crystal's. Glassy ones have 0.15 to 0.4 of it, and some lie between.", "The hybrid's gaps of these glasses can miss those of real films by about 2 eV either way. Silica's is 9.9 eV against a measured 8.9 (Afanas'ev and Stesmans, 2000), and MgO's barriers on GaN are 2.3 eV for holes and 0.1 for electrons, against a measured 1.2 and 2.8 (Supardan and colleagues, 2019)."], "quench_ps": 13.8, "partly_crystallised": false, "density_g_cm3": 8.241, "optical_permittivity_zz": 3.758, "gap_ev": {"r2scan": 3.374, "hse06": 4.353, "dielectric_dependent_pbe0": 5.225, "dielectric_dependent_pbe0_with_vibrations": 5.227}, "cations": {"Dy": {"anions_around": 6.062, "median_bond_angstrom": 2.285}, "Ho": {"anions_around": 6.208, "median_bond_angstrom": 2.264}}, "largest_force_left_ev_angstrom": 0.029, "structure_from_learned_potential": {"lattice_angstrom": [[11.634, 0.0, 0.0], [0.0, 11.634, 0.0], [0.0, 0.0, 11.634]], "sites_fractional": [["Ho", 0.1504, 0.6834, 0.4443], ["Ho", 0.689, 0.837, 0.2759], ["O", 0.881, 0.2487, 0.6175], ["Dy", 0.1701, 0.1402, 0.1053], ["Dy", 0.5124, 0.5733, 0.9636], ["O", 0.8394, 0.2235, 0.8836], ["Ho", 0.6555, 0.4694, 0.2687], ["Dy", 0.0895, 0.6718, 0.0834], ["O", 0.6279, 0.4227, 0.8786], ["O", 0.7058, 0.9687, 0.672], ["Ho", 0.4194, 0.2959, 0.0843], ["O", 0.3044, 0.4479, 0.3409], ["Ho", 0.4427, 0.8151, 0.6833], ["Dy", 0.9076, 0.6621, 0.3112], ["O", 0.6965, 0.0374, 0.324], ["O", 0.7123, 0.6535, 0.2175], ["O", 0.0222, 0.0319, 0.1535], ["Ho", 0.3898, 0.5242, 0.4957], ["O", 0.1211, 0.5413, 0.8267], ["O", 0.051, 0.7719, 0.7159], ["Dy", 0.3731, 0.1612, 0.5696], ["Ho", 0.6773, 0.6232, 0.5504], ["Ho", 0.8894, 0.4137, 0.4778], ["O", 0.7184, 0.8184, 0.4653], ["O", 0.2747, 0.222, 0.9723], ["O", 0.2248, 0.5612, 0.5955], ["O", 0.0974, 0.7389, 0.2571], ["O", 0.7869, 0.7196, 0.7043], ["Ho", 0.1514, 0.9222, 0.6055], ["O", 0.7924, 0.5585, 0.4156], ["Ho", 0.2196, 0.677, 0.7516], ["O", 0.9947, 0.7933, 0.4691], ["Dy", 0.8938, 0.0686, 0.0051], ["O", 0.1088, 0.3155, 0.1137], ["Dy", 0.8702, 0.8487, 0.5961], ["Ho", 0.1948, 0.4025, 0.9451], ["Ho", 0.0602, 0.8835, 0.8748], ["Ho", 0.7977, 0.6113, 0.0418], ["O", 0.502, 0.6815, 0.5739], ["Dy", 0.9401, 0.6224, 0.7922], ["O", 0.7042, 0.4534, 0.6246], ["O", 0.9521, 0.0754, 0.3949], ["Ho", 0.4819, 0.3356, 0.7926], ["Ho", 0.1273, 0.4003, 0.3136], ["Dy", 0.6873, 0.276, 0.013], ["Ho", 0.8253, 0.176, 0.3007], ["O", 0.5242, 0.1589, 0.4533], ["O", 0.6608, 0.6976, 0.9483], ["O", 0.8678, 0.8376, 0.2442], ["O", 0.5826, 0.2481, 0.1741], ["O", 0.3316, 0.6778, 0.3711], ["O", 0.3443, 0.1532, 0.196], ["O", 0.3797, 0.4337, 0.9185], ["O", 0.9441, 0.3369, 0.2961], ["O", 0.7355, 0.3175, 0.3913], ["O", 0.4266, 0.351, 0.6005], ["O", 0.8761, 0.4884, 0.9098], ["Ho", 0.6116, 0.3229, 0.5296], ["Dy", 0.7971, 0.3803, 0.7695], ["O", 0.1965, 0.9264, 0.414], ["O", 0.9497, 0.5619, 0.1539], ["Ho", 0.7163, 0.8496, 0.8544], ["O", 0.095, 0.3288, 0.4894], ["O", 0.1978, 0.1085, 0.6091], ["O", 0.4001, 0.1563, 0.7493], ["O", 0.9389, 0.4834, 0.6592], ["Ho", 0.353, 0.5822, 0.2062], ["Ho", 0.8269, 0.1047, 0.735], ["O", 0.3928, 0.6907, 0.8274], ["O", 0.0379, 0.5418, 0.4012], ["O", 0.5597, 0.4869, 0.4315], ["O", 0.6437, 0.2182, 0.7111], ["O", 0.4457, 0.9639, 0.5632], ["O", 0.7468, 0.4329, 0.1068], ["O", 0.8832, 0.9465, 0.8525], ["O", 0.2365, 0.927, 0.7844], ["O", 0.5165, 0.8966, 0.8404], ["O", 0.1509, 0.3016, 0.7855], ["Dy", 0.5609, 0.079, 0.8247], ["Ho", 0.0266, 0.9219, 0.305], ["O", 0.9438, 0.7271, 0.9577], ["O", 0.52, 0.2189, 0.944], ["O", 0.1899, 0.7761, 0.9612], ["O", 0.9736, 0.006, 0.6415], ["Dy", 0.1145, 0.4228, 0.6555], ["O", 0.2758, 0.7828, 0.5897], ["Dy", 0.9282, 0.3751, 0.1117], ["Dy", 0.0266, 0.1604, 0.5361], ["Ho", 0.2185, 0.1311, 0.8137], ["Dy", 0.3685, 0.8234, 0.9539], ["O", 0.208, 0.5288, 0.1033], ["O", 0.7005, 0.0318, 0.9428], ["O", 0.8345, 0.2052, 0.1173], ["O", 0.5089, 0.9161, 0.3182], ["Dy", 0.3656, 0.8536, 0.417], ["O", 0.0839, 0.0665, 0.9353], ["O", 0.4944, 0.4769, 0.1381], ["Ho", 0.6225, 0.9887, 0.4978], ["Ho", 0.5151, 0.1075, 0.2726], ["O", 0.4232, 0.705, 0.0763]]}, "structure_after_r2scan": {"lattice_angstrom": [[11.792, 0.056, -0.307], [0.056, 11.434, -0.243], [-0.307, -0.243, 11.248]], "sites_fractional": [["Ho", 0.1734, 0.6653, 0.4434], ["Ho", 0.6757, 0.8177, 0.2683], ["O", 0.8883, 0.2521, 0.6188], ["Dy", 0.172, 0.1374, 0.102], ["Dy", 0.5293, 0.5868, 0.9901], ["O", 0.8614, 0.246, 0.8942], ["Ho", 0.6478, 0.4598, 0.2598], ["Dy", 0.092, 0.6563, 0.0825], ["O", 0.6351, 0.4191, 0.882], ["O", 0.7089, 0.9736, 0.6667], ["Ho", 0.4219, 0.2948, 0.0756], ["O", 0.2635, 0.4951, 0.3596], ["Ho", 0.4356, 0.8105, 0.6915], ["Dy", 0.9249, 0.6477, 0.3333], ["O", 0.6918, 0.0309, 0.3198], ["O", 0.6583, 0.6422, 0.1836], ["O", 0.0424, 0.9843, 0.1161], ["Ho", 0.3962, 0.5349, 0.5096], ["O", 0.1185, 0.552, 0.8265], ["O", 0.0471, 0.7826, 0.7264], ["Dy", 0.3319, 0.201, 0.5498], ["Ho", 0.6729, 0.627, 0.5458], ["Ho", 0.863, 0.4128, 0.4933], ["O", 0.7112, 0.8105, 0.4595], ["O", 0.2634, 0.2375, 0.9762], ["O", 0.235, 0.567, 0.6117], ["O", 0.1064, 0.7202, 0.2644], ["O", 0.7858, 0.7242, 0.7006], ["Ho", 0.1334, 0.9169, 0.5999], ["O", 0.7814, 0.5595, 0.3985], ["Ho", 0.2158, 0.6921, 0.7655], ["O", 0.0016, 0.7867, 0.471], ["Dy", 0.9041, 0.0763, 0.9992], ["O", 0.0825, 0.2907, 0.1493], ["Dy", 0.8688, 0.8513, 0.5934], ["Ho", 0.216, 0.4163, 0.9236], ["Ho", 0.0664, 0.892, 0.9015], ["Ho", 0.8055, 0.6292, 0.0614], ["O", 0.5086, 0.6656, 0.6053], ["Dy", 0.9399, 0.6342, 0.7968], ["O", 0.7089, 0.4546, 0.6123], ["O", 0.944, 0.049, 0.3779], ["Ho", 0.4851, 0.3442, 0.7889], ["Ho", 0.1126, 0.3856, 0.3263], ["Dy", 0.6847, 0.2592, 0.0068], ["Ho", 0.8178, 0.1708, 0.3053], ["O", 0.4991, 0.1582, 0.4501], ["O", 0.6751, 0.7065, 0.9453], ["O", 0.854, 0.7913, 0.2243], ["O", 0.5858, 0.2484, 0.1711], ["O", 0.3515, 0.6953, 0.3808], ["O", 0.3515, 0.1455, 0.1817], ["O", 0.3932, 0.4427, 0.9181], ["O", 0.9574, 0.2918, 0.3801], ["O", 0.7216, 0.3133, 0.3879], ["O", 0.4297, 0.367, 0.597], ["O", 0.8813, 0.5017, 0.9199], ["Ho", 0.5995, 0.3209, 0.5233], ["Dy", 0.7945, 0.3899, 0.7744], ["O", 0.1811, 0.9379, 0.4047], ["O", 0.961, 0.5423, 0.1684], ["Ho", 0.7182, 0.8563, 0.8461], ["O", 0.1725, 0.2962, 0.4875], ["O", 0.1887, 0.0949, 0.612], ["O", 0.3955, 0.1698, 0.7299], ["O", 0.9343, 0.4845, 0.6688], ["Ho", 0.3519, 0.5859, 0.213], ["Ho", 0.8307, 0.113, 0.7325], ["O", 0.3914, 0.6982, 0.8423], ["O", 0.0353, 0.5223, 0.4422], ["O", 0.5502, 0.4888, 0.4243], ["O", 0.6518, 0.2258, 0.7006], ["O", 0.4596, 0.9486, 0.5702], ["O", 0.7548, 0.4291, 0.1067], ["O", 0.8859, 0.944, 0.8492], ["O", 0.2402, 0.924, 0.8062], ["O", 0.524, 0.9024, 0.8454], ["O", 0.1805, 0.3115, 0.7566], ["Dy", 0.5563, 0.0801, 0.7894], ["Ho", 0.0239, 0.9043, 0.2891], ["O", 0.95, 0.7333, 0.9727], ["O", 0.5137, 0.2151, 0.931], ["O", 0.196, 0.7717, 0.9754], ["O", 0.9629, 0.0134, 0.6302], ["Dy", 0.1126, 0.4351, 0.6365], ["O", 0.2689, 0.7887, 0.5886], ["Dy", 0.9242, 0.3731, 0.0659], ["Dy", 0.0245, 0.1625, 0.5169], ["Ho", 0.2247, 0.133, 0.8052], ["Dy", 0.369, 0.8355, 0.9688], ["O", 0.2156, 0.5152, 0.0951], ["O", 0.7114, 0.0667, 0.9175], ["O", 0.8386, 0.202, 0.125], ["O", 0.5046, 0.9161, 0.3145], ["Dy", 0.3557, 0.8771, 0.4136], ["O", 0.081, 0.0884, 0.9204], ["O", 0.4827, 0.4705, 0.1485], ["Ho", 0.6157, 0.9844, 0.4921], ["Ho", 0.5172, 0.1059, 0.267], ["O", 0.4255, 0.7127, 0.0943]]}, "run_times": ["r²SCAN and HSE06 on the channel's crystal in our DFT code (4 atoms): 11 s on 16 vCPUs (Intel Xeon).", "melt, quench and vibrations of the glass with PET-MAD, 6 runs (100 atoms): 1,720 to 2,027 s each on 4 vCPUs (AMD EPYC).", "r²SCAN relaxation of the glass in our DFT code, 6 runs (100 atoms): 150 to 408 s each on 16 vCPUs (Intel Xeon).", "levels of the glass in our DFT code, once with HSE06 and twice with dielectric-dependent PBE0, 6 runs (100 atoms): 287 to 446 s each on 16 vCPUs (Intel Xeon).", "melt and quench of the insulator on the channel with PET-MAD, 10 runs (277 atoms): 789 to 1,380 s each on 16 vCPUs (AMD EPYC, Intel Xeon).", "r²SCAN relaxation of the stack in our DFT code, 10 runs (367 atoms): 320 to 744 s each on 16 vCPUs (AMD EPYC, Intel Xeon)."]}